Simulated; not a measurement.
{"formula": "RbYbInSe3", "space_group": "Cmcm", "property": "orbital make-up of the electronic states", "method": {"name": "r²SCAN+rVV10, with Löwdin's projections of the states", "program": "our DFT code", "known_error": "In our tests on 61 crystals, our DFT code and VASP agreed within 0.05 eV on a centre and 1 point on a share nine times in ten, but another choice of orbitals often changes a share by 10 to 60% of itself, and typically moves a centre by 0.1 eV, or by 0.3 for an early metal's d and 0.7 for a metal's p."}, "notes": ["Our DFT code projects the states on free atoms' orbitals, made orthogonal by Löwdin's method, and our own script averages over energy, so counts and shares are approximate.", "The values leave out spin–orbit coupling.", "The remaining notes are on the crystal's structure and ground state.", "r²SCAN binds trivalent Yb too weakly, by about 0.6 eV for each Yb atom beyond its usual error, and divalent YbCl₂ by 0.4, in our tests against measurement."], "caution": "The crystal's structure or ground state is in some doubt; see the notes after the results.", "values": {"filled_shells": null, "shares_at_the_fermi_level_percent": null}, "structure": {"cell": {"a": 4.312, "b": 15.208, "c": 11.165}, "sites": [["Rb", "4c", 0, 0.2538, 0.25], ["Yb", "4a", 0, 0, 0], ["In", "4c", 0, 0.5369, 0.25], ["Se", "4c", 0, 0.933, 0.25], ["Se", "8f", 0, 0.3735, 0.5566]], "relaxed_in": "r²SCAN+rVV10", "starting_structure": "a calculated one from the Open Quantum Materials Database"}, "ground_state": {"method": "r²SCAN+rVV10", "program": "our DFT code", "energy_above_hull_meV_per_atom": 65, "magnetic_order": "ferromagnetic", "kind_of_order_is_decided_in_this_method": false}, "notes_on_the_results": {"notes": ["A run for this analysis departs from the ground state's: a moment differs by 0.25 μB. So one of the two isn't converged, or they are in different states. For that reason its figures, which follow, don't count as the crystal's values. Filled states per atom, of the shells that this analysis covers, with their centre, and in brackets their mean energies around the 10% and the 90% mark: Rb 4p, 6.0 electrons at −12.59 eV (−12.73 to −12.52); Yb 5d, 1.6 electrons at −6.43 eV (−14.13 to −3.07); Yb 4f, 13.8 electrons at −0.31 eV (−0.45 to −0.16); In 5s, 1.0 electrons at −7.87 eV (−14.38 to −4.70); In 5p, 1.7 electrons at −6.79 eV (−14.15 to −3.61); Se 4p, 4.7 electrons at −3.79 eV (−5.78 to −2.69). Energies are from the Fermi level, and states are counted down to −12 eV, or −17 for Rb 4p, Yb 5d, In 5s, In 5p and Se 4p. A shell may have gaps between its marks, and a little weight in a distant band can pull either one far out. The d shell of Yb is wide enough to take in part of its neighbours' states, so its count can be too high.", "A run for this analysis departs from the ground state's: a moment differs by 0.25 μB. So one of the two isn't converged, or they are in different states. For that reason its figures, which follow, don't count as the crystal's values. States at the Fermi level, per eV and per atom of each element: Yb 5d 0.021, Yb 4f 2.798, In 5s 0.125, In 5p 0.042 and Se 4p 0.051. So the states there are 1% Yb 5d, 87% Yb 4f, 4% In 5s, 1% In 5p, 5% Se 4p and 2% in other orbitals. All the states, of both spins, per eV and atom: 0.535 at the Fermi level. Below it they average 3.508 over 0.3 eV and 1.556 over 1.5 eV, and above it 0.190 and 0.232. Within 1.5 eV of the Fermi level, and averaged over about 0.1 eV, that density is highest (7.57) at −0.30 eV, and stays above half of that from −0.42 to −0.18 eV. Unaveraged, it is under 0.002, as in a gap or a very light band, from about −2.37 to −0.57 eV. The empty d shell of Rb isn't projected on, though those of Ca, Sr and Ba are. So the other atoms' figures take in part of that weight, and can read up to about a fifth higher than they would beside one of those three.", "The remaining notes are on the crystal's structure and ground state.", "The magnetic order is undecided, since no order with opposed spins was tried. DFT often gives a metal weak moments that the real one lacks, so this one's may not be real.", "r²SCAN puts ytterbium's filled 4f states too high, which often closes a gap, and then makes its magnetic order unreliable. In that functional the crystal's electrons nearly fill whole bands, so the real one may well be a semiconductor.", "Spin–orbit coupling takes the ground state's density of states at the Fermi level from 0.53 to 1.80 per eV per atom. So large a change may come from a sharp peak, and is then unreliable.", "Its moment on Yb probably comes from its 4f states lying too high, since divalent Yb has none."]}, "run_times": {"this_property": ["Our DFT code, r²SCAN+rVV10 single point with density of states, 2 runs (12 atoms, 1,536-point k-mesh for the density of states, spin-polarised): 9.5 min (324 k-points) and 14 min (845 k-points) on 16 vCPUs (Intel Xeon)."]}}